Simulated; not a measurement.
{"material": "amorphous As₂₁Se₇₉", "family": "selector and phase-change alloys", "design": {"base": "Se", "second": "As", "second_percent": 21, "third": null, "third_percent": 0, "fourth": null, "fourth_percent": 0}, "nominal_atomic_percent": {"As": 21.0, "Se": 79.0}, "method": "One cell of this glass, which learned potentials quenched from the melt and DFT then relaxed. One cell's values scatter about the glass's. The melts were cooled under a load, which was chosen to bring six trial glasses near their measured densities. So fast a quench leaves more disorder than a real glass has, and the composition may really crystallise or unmix. VASP then calculated the cells in r²SCAN+rVV10 at one k-point, without spin. A learned potential proposes how the ions follow a strain or a field, and directions in which it slides are pinned. That can leave one cell's modulus a fifth too high. The moduli are Voigt's averages, an upper bound. Neighbours are counted within 0.4 Å of the sum of their covalent radii but not across four-membered rings, and their means are over the atoms. The mean bond length averages each kind of bond's median. The formation energy is from the elements' crystals and molecules, with no correction. The electrons' responses are plain r²SCAN's. The spectrum is of independent electrons on a finer mesh, with the empty bands raised by HSE06's shift. Tauc's line is fitted where α is 100,000 to 400,000 per cm. The index is at 1550 nm, from that spectrum alone. The index leaves out the defects' absorption, below the Tauc gap or under 0.25 eV in r²SCAN. A nearly gapless cell's index can be a fifth from the others'.", "check_against_measurements": {"summary": "Against measurements on chalcogenide films and glasses, this method's mean error, and its root-mean-square error in a change, were: density 3% low and 4% (32 cases, and 1 with no value); Young's modulus 14% low and 20% (32 cases); index 7% high and 11% (18 cases); dielectric constant κ 4% high and 24% (8 cases, and 2 with no value); Tauc gap 22% low and 29% (27 cases). Over amorphous materials of all sorts, they were 1% high and 2% for 50 bond lengths, and 1% high and 13% for 53 coordination numbers. Between like materials the Tauc gap did no better than predicting no change. There were too few cases to judge dielectric constant κ. No formation energy or thermal conductivity was compared.", "properties": {"density": {"bar": "met", "least_change_taken_as_resolved": "10%"}, "Young's modulus": {"bar": "missed, with an error in a change of 20%, against a bar of 13% and 44% for predicting no change", "least_change_taken_as_resolved": "22%"}, "refractive index": {"bar": "missed, with an error in a change of 11%, against a bar of 3.5% and 22% for predicting no change", "least_change_taken_as_resolved": "13%"}, "mean bond length": {"bar": "missed, with an error in a change of 2.7% among films, against a bar of 2% and 22% for predicting no change", "least_change_taken_as_resolved": "4%"}, "mean coordination number": {"bar": "missed, with an error in a change of 13% (15% among films), against a bar of 10% and 69% for predicting no change", "least_change_taken_as_resolved": "17%"}}, "failed": {"Tauc gap, between like materials": "an error in a change of 29%, against a bar of 9% and 24% for predicting no change"}}, "atoms_in_the_cell": {"As": 20, "Se": 77}, "density_g_per_cm3": 4.168, "youngs_modulus_gpa": 11.63, "mean_coordination": 2.206, "mean_bond_length_angstrom": 2.394, "formation_energy_ev_per_atom": 0.03, "static_dielectric_constant": 8.504, "refractive_index": 2.666, "tauc_gap_ev": 1.515, "bulk_modulus_gpa": 10.063, "shear_modulus_gpa": 4.448, "electronic_dielectric_constant": 6.912, "hse06_gap_between_levels_at_gamma_ev": 1.777, "failures": [], "structure_from_the_learned_potential": {"cubic_cell_side_angstrom": 14.372, "positions_angstrom": {"As": [[8.113, 7.864, 10.148], [9.108, 7.272, 5.464], [9.739, 3.082, 8.534], [3.55, 10.078, 5.805], [1.11, 4.062, 9.021], [6.832, 2.241, 4.123], [2.294, 6.426, 1.186], [6.815, 12.349, 4.529], [7.816, 4.392, 10.628], [8.888, 0.512, 6.791], [3.411, 1.639, 6.049], [2.708, 1.56, 2.558], [11.94, 13.756, 11.724], [12.151, 9.192, 2.865], [3.035, 9.71, 1.274], [1.766, 7.502, 8.742], [13.797, 0.08, 0.503], [11.909, 5.373, 1.281], [8.102, 10.056, 6.658], [6.26, 6.652, 6.803]], "Se": [[1.941, 6.815, 11.936], [12.714, 6.996, 8.602], [12.488, 4.242, 11.088], [5.736, 1.765, 12.782], [11.765, 5.146, 7.463], [13.017, 10.496, 5.888], [0.909, 4.58, 1.868], [8.439, 4.335, 1.502], [7.433, 11.481, 10.685], [0.174, 12.068, 5.095], [3.045, 0.042, 0.708], [11.191, 8.651, 7.942], [10.573, 2.185, 6.4], [0.208, 9.391, 9.318], [3.547, 13.126, 8.357], [13.524, 4.413, 6.091], [2.58, 7.952, 6.53], [13.465, 12.543, 8.773], [6.151, 8.946, 7.563], [12.479, 13.98, 7.188], [10.095, 9.274, 9.923], [3.4, 7.96, 10.424], [8.752, 13.61, 3.764], [13.25, 1.562, 2.331], [9.459, 11.305, 0.002], [2.81, 4.723, 12.631], [3.894, 0.2, 4.157], [4.341, 11.453, 2.426], [7.507, 9.467, 11.91], [5.356, 3.647, 2.746], [4.139, 5.341, 0.088], [8.951, 3.324, 3.613], [6.544, 3.118, 6.36], [1.969, 0.232, 7.382], [6.264, 8.922, 0.907], [13.832, 4.721, 14.358], [2.065, 10.905, 12.25], [3.51, 6.833, 3.219], [2.755, 11.002, 7.878], [3.777, 4.693, 4.171], [11.04, 2.469, 10.507], [6.466, 11.235, 1.326], [5.37, 12.326, 11.705], [1.837, 10.707, 4.128], [8.516, 5.999, 7.451], [7.442, 0.088, 1.927], [9.207, 0.525, 0.468], [10.338, 3.852, 0.226], [1.364, 1.092, 13.816], [10.194, 8.544, 1.661], [12.502, 7.221, 4.274], [0.671, 0.702, 3.598], [3.172, 2.863, 9.336], [8.851, 13.278, 13.196], [5.153, 0.17, 11.075], [11.588, 7.461, 0.097], [8.906, 6.213, 11.799], [12.718, 11.812, 12.963], [7.567, 10.091, 4.298], [1.376, 11.057, 0.081], [12.306, 1.149, 13.346], [5.705, 5.509, 10.763], [14.065, 13.906, 10.566], [7.853, 2.63, 12.354], [11.608, 11.963, 0.635], [10.349, 12.957, 6.972], [11.123, 10.657, 4.49], [8.541, 1.076, 9.146], [6.976, 6.694, 4.493], [0.062, 2.64, 7.356], [0.217, 3.212, 11.073], [10.558, 5.908, 4.117], [7.1, 12.262, 6.965], [0.286, 9.383, 11.602], [4.468, 9.253, 13.79], [4.633, 4.668, 8.867], [5.489, 1.155, 7.168]]}}, "structure_relaxed_by_dft": {"cubic_cell_side_angstrom": 14.454, "positions_angstrom": {"As": [[8.127, 7.735, 10.367], [8.95, 7.165, 5.662], [9.802, 3.033, 8.642], [3.346, 9.777, 5.69], [1.129, 3.959, 9.18], [6.802, 2.293, 4.081], [2.341, 6.754, 1.214], [6.816, 12.281, 4.55], [7.709, 4.207, 10.758], [8.989, 0.34, 6.922], [3.401, 1.584, 6.223], [2.468, 1.72, 2.843], [12.227, 13.705, 11.944], [12.123, 9.244, 3.048], [2.813, 10.926, 0.465], [1.584, 7.406, 8.651], [13.87, 0.323, 0.627], [11.931, 5.503, 1.352], [8.222, 9.914, 6.605], [6.218, 6.611, 7.189]], "Se": [[1.84, 7.078, 11.889], [12.82, 6.929, 8.561], [12.407, 4.255, 11.204], [5.622, 1.517, 12.3], [11.927, 4.977, 7.52], [12.932, 10.563, 6.114], [0.964, 4.88, 1.889], [8.527, 4.353, 1.497], [7.798, 11.324, 11.051], [0.213, 12.006, 5.492], [2.919, 0.433, 0.827], [11.155, 8.482, 7.96], [10.556, 2.129, 6.475], [0.193, 9.467, 8.962], [4.096, 12.826, 7.506], [13.733, 4.252, 6.214], [2.407, 7.618, 6.412], [13.736, 12.723, 8.955], [6.203, 8.982, 7.593], [12.58, 14.147, 7.465], [10.195, 8.999, 10.032], [3.336, 7.881, 10.215], [8.667, 13.654, 3.775], [13.228, 1.776, 2.448], [9.647, 11.404, 0.167], [2.566, 5.0, 12.728], [3.84, 0.298, 4.212], [4.297, 11.978, 2.054], [7.881, 9.307, 12.256], [5.355, 3.638, 2.579], [4.069, 5.616, 14.431], [8.956, 3.377, 3.644], [6.41, 3.296, 6.26], [2.242, 14.354, 7.467], [5.901, 9.102, 1.081], [13.891, 4.941, 0.074], [2.729, 10.957, 11.35], [3.78, 6.949, 3.152], [2.925, 10.841, 7.786], [3.811, 4.755, 3.993], [11.081, 2.396, 10.596], [6.471, 11.379, 1.31], [5.656, 12.187, 11.85], [1.642, 10.7, 4.192], [8.509, 5.996, 7.771], [7.476, 0.187, 1.958], [9.357, 0.534, 0.58], [10.485, 3.824, 0.336], [1.242, 1.544, 14.045], [10.142, 8.611, 1.866], [12.347, 7.38, 4.675], [0.446, 0.698, 3.735], [3.098, 2.693, 9.729], [9.006, 13.354, 13.392], [5.553, 14.203, 10.689], [11.364, 7.542, 0.167], [8.909, 5.976, 11.896], [13.048, 11.845, 13.322], [7.617, 10.021, 4.257], [2.469, 12.525, 13.069], [12.254, 1.116, 13.495], [5.59, 5.347, 10.941], [14.32, 14.056, 10.79], [7.674, 2.573, 12.607], [11.787, 12.07, 0.821], [10.533, 12.959, 7.253], [11.177, 10.879, 4.57], [8.538, 1.071, 9.226], [6.84, 6.336, 4.86], [0.102, 2.497, 7.55], [0.084, 3.307, 11.252], [10.515, 5.965, 4.316], [7.322, 12.19, 6.942], [0.486, 9.935, 11.199], [4.407, 9.481, 13.767], [4.569, 4.408, 9.06], [5.595, 1.276, 7.18]]}}, "run_times": ["melt and quench on a learned NEP in LAMMPS, and an anneal on PET-MAD-S 1.6, 6 runs (97 to 104 atoms): 1,026 to 1,146 s each on 4 vCPUs (AMD EPYC).", "r²SCAN+rVV10 relaxation in VASP, 6 runs (97 to 104 atoms): 433 to 1,621 s each on 16 vCPUs (AMD EPYC, Intel Xeon).", "r²SCAN response to a field in VASP, 3 runs (97 to 104 atoms): 1,395 to 2,307 s each on 16 vCPUs (AMD EPYC, Intel Xeon).", "r²SCAN+rVV10 force constants in VASP, 3 runs (97 to 104 atoms): 516 to 942 s each on 16 vCPUs (AMD EPYC, Intel Xeon).", "r²SCAN+rVV10 elastic constants in VASP, 6 runs (97 to 104 atoms): 939 to 1,860 s each on 16 vCPUs (AMD EPYC, Intel Xeon).", "HSE06 levels in VASP, 4 runs (97 to 104 atoms): 166 to 419 s each on 16 vCPUs (AMD EPYC, Intel Xeon).", "r²SCAN optical spectrum in VASP, 4 runs (97 to 104 atoms): 440 to 786 s each on 16 vCPUs (AMD EPYC, Intel Xeon).", "r²SCAN response to a field in VASP, with no result: 66 s on 16 vCPUs (Intel Xeon)."]}